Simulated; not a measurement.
{"fragment": "CH2C(O)CHCO", "formula": "C4H3O2", "face": "Ru(10-11)", "about": "Part of a network of reactions for the thermal atomic layer deposition of Ru on itself. The slab was cut from the crystal at rev-vdW-DF2's lattice (a = 2.711, c = 4.276 Å), and is 6.5 Å thick, with its lowest 50% of atoms held. In rev-vdW-DF2 its surface energy is 10% above that of the lowest face that was tried, (0001). In rev-vdW-DF2's tests of this slab with Cl, CO and an adatom, a finer k-mesh than the energies' moved an energy of adsorption by up to 0.02 eV (1.0%), a wider cell (where the site was the same) by 0.008 eV (0.4%), and more held layers by 0.09 eV (4.8%), where the percentages are of those energies' mean size.", "method": "Plane-wave PAW DFT. rev-vdW-DF2 made the structures and vibrations, from starts that learned potentials proposed, and r²SCAN+rVV10, optB88-vdW and RPBE are single points on those structures. optB88-vdW is close kin to rev-vdW-DF2, so their agreement shows little, and RPBE has no dispersion, so it binds large fragments too weakly. A star marks what is adsorbed. Each fragment is alone in its cell on a clean face, where a film that grows is crowded and rough. Energies are electronic, with no zero-point energy unless they say so. The slab is Ru56, with its lowest 28 atoms held, in a cell of 0.93 nm² by 22.5 Å, with a dipole correction. Its k-mesh is 2×2 shifted for structures and 3×3 for energies, which are extrapolated from a Gaussian smearing of 0.2 eV. Each energy had a search for lower electronic states. rev-vdW-DF2's also tested for a magnet, and the other methods have spin only where it found one. Free molecules and solids were relaxed in rev-vdW-DF2 too, in cells and meshes of their own, and each method has one cutoff for them and the slab. Atoms count as bonded within 1.22 times the sum of their covalent radii plus 0.1 Å, and hollows of different stacking aren't told apart. Wavenumbers are with the slab held still, so by the reduced mass the stretch of a bond to one of its atoms is too low, by up to about half where that atom is much the lighter.", "search": "The learned potential PET-MAD relaxed 112 starts, which were made by docking it at random sites. It then tried 96 changes to the lowest. Another learned potential relaxed 144 more starts. DFT relaxed 5 of the proposed structures.", "known_errors": ["Against 9 binding energies of H, O and small molecules on Ru, Rh and Ir, derived from measurements, the mean absolute error was 0.33 eV (29% of the mean size) in rev-vdW-DF2, 0.49 (43%) in r²SCAN+rVV10, 0.33 (29%) in optB88-vdW and 0.29 (25%) in RPBE. In rev-vdW-DF2, all of them were too strong. RPBE's error is mostly that of NH₃ and two alkanes, which it binds too weakly or not at all. In rev-vdW-DF2, 7 differences between them of over 0.2 eV (0.61 on average) were 25% off, and 100% had the right sign. So rev-vdW-DF2 missed our pass mark (0.2 eV and 25%, with differences under 50% off and 85% right in sign). Trends between faces are barely tested. No measured case had a halogen, a precursor or a large ligand, or was on Mo or a compound.", "A random 75 early fragments were searched again, about three times as hard and from another seed. In rev-vdW-DF2 that found a state over 0.1 eV lower (3% of a mean formation energy) in 6 of them, by at most 0.8 eV. The larger ones among them had had about 50 to 65 starts on PET-MAD, where later ones have 112."], "first_starts_that_became_something_else_on_PET-MAD": {"CH2C(O)CCO* + H*": 1}, "formation_energy_eV": {"reaction": "4 CH4(g) + 2 H2O(g) → CH2C(O)CHCO* + 8.5 H2(g)", "rev-vdW-DF2": 2.88, "r²SCAN+rVV10": 3.18, "optB88-vdW": 2.91, "RPBE": 5.26, "range": "2.38 eV, 67% of their mean size (0.30 eV without RPBE)", "signs": "agree"}, "in_rev-vdW-DF2": {"bonded": "C to 1 Ru (×3); O to 2 Ru (×2); C to 2 Ru", "bonds_to_the_slab_Å": {"C1–Ru(s)": [2.21], "C4–Ru(s)": [2.54], "O5–Ru(s)": [2.06, 2.17], "C6–Ru(s)": [2.19], "C8–Ru(s)": [2.05, 2.17], "O9–Ru(s)": [2.15, 2.16]}, "own_bonds_Å": {"C1–H2": 1.09, "C1–H3": 1.09, "C1–C4": 1.43, "C4–O5": 1.37, "C4–C6": 1.45, "C6–H7": 1.09, "C6–C8": 1.44, "C8–O9": 1.34}, "bader_charge_e": -1.29, "bader_charges_e": {"C1": -0.14, "H2": 0.06, "H3": 0.03, "C4": 0.47, "O5": -1.01, "C6": -0.1, "H7": 0.07, "C8": 0.35, "O9": -1.02}, "work_function_eV": {"clean": 5.2, "with_it": 4.72}, "d_band_centre_of_the_bonded_atoms_when_clean_eV": -1.38, "largest_move_of_a_slab_atom_Å": 0.16, "wavenumbers_cm-1": "150 195 249 283 335 356 376 408 435 475 550 569 614 684 788 856 897 961 1045 1125 1215 1278 1350 1421 2998 3062 3084", "poses_and_their_eV_above_it_on_the_structures_mesh": [["C to 1 Ru (×3); O to 2 Ru (×2); C to 2 Ru", 0.0], ["C to 1 Ru (×3); O to 1 Ru; C to 2 Ru; O to 2 Ru", 0.13], ["C to 1 Ru (×3); O to 2 Ru; C to 3 Ru; O to 1 Ru", 0.24], ["C to 1 Ru (×2); O to 2 Ru (×2); C to 2 Ru", 0.31], ["C to 1 Ru (×2); O to 2 Ru; C to 3 Ru; O to 1 Ru", 0.34]], "structure_Å": "C1 0.00 0.00 2.00; H2 -0.54 0.88 2.37; H3 0.98 -0.16 2.46; C4 -0.78 -1.18 1.79; O5 -2.12 -1.06 1.56; C6 -0.33 -2.55 1.93; H7 0.48 -2.82 2.62; C8 -1.19 -3.50 1.29; O9 -1.14 -4.83 1.49; Ru(s) 0.03 0.15 -0.21; Ru(s) -2.66 0.23 0.04; Ru(s) -2.64 -2.62 0.15; Ru(s) 0.05 -2.59 -0.23; Ru(s) 0.05 -5.29 -0.26; Ru(s) -2.68 -5.32 0.07"}, "run_times": ["a search for a fragment's poses with the learned potential PET-MAD (65 atoms): 398 s on 16 vCPUs (Intel Xeon).", "relaxations with a learned potential, and not DFT (65 atoms): 25 s on one shared H100.", "rev-vdW-DF2 relaxation of a slab, 6 runs (56 to 65 atoms): 27 to 177 s each on 16 vCPUs (AMD EPYC, Intel Xeon).", "rev-vdW-DF2 single point on a slab, with a search for lower electronic states, 3 runs (56 to 65 atoms): 19 to 596 s each on 16 vCPUs (AMD EPYC, Intel Xeon).", "r²SCAN+rVV10 single point on a slab, with a search for lower electronic states, 2 runs (56 to 65 atoms): 134 to 180 s each on 16 vCPUs (AMD EPYC).", "optB88-vdW single point on a slab, with a search for lower electronic states, 2 runs (56 to 65 atoms): 45 to 125 s each on 16 vCPUs (AMD EPYC, Intel Xeon).", "RPBE single point on a slab, with a search for lower electronic states, 2 runs (56 to 65 atoms): 33 to 65 s each on 16 vCPUs (AMD EPYC, Intel Xeon).", "rev-vdW-DF2 force constants of an adsorbate by finite differences in the DFT code, 2 runs (65 atoms): 308 to 1,177 s each on 16 vCPUs (AMD EPYC)."]}